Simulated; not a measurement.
{"formula": "Ca3CoIrO6", "space_group": "C2/c", "property": "infrared spectrum", "method": {"name": "r²SCAN+U (U = 2.3 eV on Co), from the harmonic vibrations at Γ and the Born charges, with those charges from Berry phases, and with the electronic permittivity in HSE06", "program": "dft", "known_error": "In our tests of r²SCAN on 200 measured infrared and Raman lines of 41 crystals, half of the frequencies were within 1.6% and nine in ten within 7%, soft ones worst, but no intensity was compared with a measurement; none of those tests was on a magnet."}, "notes": ["In our tests HSE06's electronic permittivity was 5% below the measured one in MnO, and 7 to 25% below PBEsol+U's in four oxides.", "By symmetry, the optical modes are 14Ag + 16Bg, seen in Raman spectra alone; and 16Au + 17Bu, seen in infrared spectra alone.", "Only a few kinds of bond are examined in naming a mode's motion, so it may also stretch others.", "The magnetic order has less symmetry than the atoms, and the modes are averaged over its domains, so any splitting that it causes is left out.", "The lines are at their harmonic, transverse frequencies. Stability away from Γ wasn't calculated. Intensities are areas, averaged over directions and for a mole of the formula as it's written. A relative one has the largest as 100, and is null where symmetry forbids the line. Brackets give the direction of the field that is absorbed. Only the main shares of the kinetic energy are given.", "The values leave out spin–orbit coupling.", "The remaining notes are on the crystal's structure and ground state.", "With spin–orbit coupling a gap in r²SCAN+U is usually too narrow, so it needn't be nearer the real one than the gap without.", "The magnetic orders were compared without spin–orbit coupling, which is strong on Ir, and can change which is lowest.", "r²SCAN+U can choose the wrong magnetic order, or give one to a crystal that really has none.", "With a U, an order of the d orbitals can distort a crystal far more than it really does."], "caution": "Some of these results are doubtful; see the notes after them.", "values": {"infrared_active_lines": 33, "strongest_line_cm-1": 556, "its_intensity_km_per_mol": 935, "total_intensity_km_per_mol": 7207, "highest_polar_longitudinal_frequency_cm-1": 697, "lines": [{"frequency_cm-1": 63, "symmetry": "Bg", "relative_intensity": null, "raman_active": true, "kinetic_energy": "Co 72%"}, {"frequency_cm-1": 105, "symmetry": "Bu (⊥ b)", "relative_intensity": 2, "raman_active": false, "kinetic_energy": "Ir 57%, Co 27%"}, {"frequency_cm-1": 121, "symmetry": "Ag", "relative_intensity": null, "raman_active": true, "kinetic_energy": "Co 71%, O 18%"}, {"frequency_cm-1": 125, "symmetry": "Au (∥ b)", "relative_intensity": 0, "raman_active": false, "kinetic_energy": "Ir 80%, O 16%"}, {"frequency_cm-1": 134, "symmetry": "Bu (⊥ b)", "relative_intensity": 5, "raman_active": false, "kinetic_energy": "Co 45%, Ir 43%"}, {"frequency_cm-1": 147, "symmetry": "Au (∥ b)", "relative_intensity": 2, "raman_active": false, "kinetic_energy": "Co 48%, Ca 29%, Ir 20%"}, {"frequency_cm-1": 149, "symmetry": "Au (∥ b)", "relative_intensity": 0, "raman_active": false, "kinetic_energy": "Ir 73%, O 15%"}, {"frequency_cm-1": 151, "symmetry": "Bg", "relative_intensity": null, "raman_active": true, "kinetic_energy": "Ca 49%, O 35%, Co 15%"}, {"frequency_cm-1": 155, "symmetry": "Bu (⊥ b)", "relative_intensity": 16, "raman_active": false, "kinetic_energy": "Ca 71%, Ir 18%"}, {"frequency_cm-1": 170, "symmetry": "Au (∥ b)", "relative_intensity": 4, "raman_active": false, "kinetic_energy": "Ca 72%, Co 17%"}, {"frequency_cm-1": 170, "symmetry": "Bg", "relative_intensity": null, "raman_active": true, "kinetic_energy": "Ca 64%, O 29%"}, {"frequency_cm-1": 172, "symmetry": "Bu (⊥ b)", "relative_intensity": 3, "raman_active": false, "kinetic_energy": "Ca 92%"}, {"frequency_cm-1": 173, "symmetry": "Ag", "relative_intensity": null, "raman_active": true, "kinetic_energy": "Ca 93%"}, {"frequency_cm-1": 175, "symmetry": "Ag", "relative_intensity": null, "raman_active": true, "kinetic_energy": "Ca 71%, O 25%"}, {"frequency_cm-1": 176, "symmetry": "Bg", "relative_intensity": null, "raman_active": true, "kinetic_energy": "O 52%, Ca 37%"}, {"frequency_cm-1": 180, "symmetry": "Bu (⊥ b)", "relative_intensity": 8, "raman_active": false, "kinetic_energy": "Ca 86%"}, {"frequency_cm-1": 191, "symmetry": "Bg", "relative_intensity": null, "raman_active": true, "kinetic_energy": "O 72%, Ca 23%"}, {"frequency_cm-1": 196, "symmetry": "Ag", "relative_intensity": null, "raman_active": true, "kinetic_energy": "O 58%, Ca 36%"}, {"frequency_cm-1": 200, "symmetry": "Bg", "relative_intensity": null, "raman_active": true, "kinetic_energy": "Ca 39%, Co 31%, O 30%"}, {"frequency_cm-1": 204, "symmetry": "Ag", "relative_intensity": null, "raman_active": true, "kinetic_energy": "Ca 69%, O 30%"}, {"frequency_cm-1": 210, "symmetry": "Au (∥ b)", "relative_intensity": 67, "raman_active": false, "kinetic_energy": "Ca 71%"}, {"frequency_cm-1": 213, "symmetry": "Bu (⊥ b)", "relative_intensity": 61, "raman_active": false, "kinetic_energy": "Ca 71%"}, {"frequency_cm-1": 220, "symmetry": "Ag", "relative_intensity": null, "raman_active": true, "kinetic_energy": "O 97%"}, {"frequency_cm-1": 233, "symmetry": "Bg", "relative_intensity": null, "raman_active": true, "kinetic_energy": "Ca 76%, O 19%"}, {"frequency_cm-1": 240, "symmetry": "Bu (⊥ b)", "relative_intensity": 10, "raman_active": false, "kinetic_energy": "O 55%, Ca 43%"}, {"frequency_cm-1": 243, "symmetry": "Au (∥ b)", "relative_intensity": 5, "raman_active": false, "kinetic_energy": "Ca 78%"}, {"frequency_cm-1": 246, "symmetry": "Bg", "relative_intensity": null, "raman_active": true, "kinetic_energy": "O 58%, Ca 27%"}, {"frequency_cm-1": 251, "symmetry": "Bu (⊥ b)", "relative_intensity": 8, "raman_active": false, "kinetic_energy": "O 61%, Ca 29%"}, {"frequency_cm-1": 251, "symmetry": "Ag", "relative_intensity": null, "raman_active": true, "kinetic_energy": "Ca 59%, O 39%"}, {"frequency_cm-1": 253, "symmetry": "Au (∥ b)", "relative_intensity": 1, "raman_active": false, "kinetic_energy": "Ca 79%"}, {"frequency_cm-1": 256, "symmetry": "Bu (⊥ b)", "relative_intensity": 12, "raman_active": false, "kinetic_energy": "Co 53%, Ir 18%, O 15%"}, {"frequency_cm-1": 257, "symmetry": "Bg", "relative_intensity": null, "raman_active": true, "kinetic_energy": "Ca 73%, O 21%"}, {"frequency_cm-1": 278, "symmetry": "Bg", "relative_intensity": null, "raman_active": true, "kinetic_energy": "O 72%, Ca 23%"}, {"frequency_cm-1": 279, "symmetry": "Ag", "relative_intensity": null, "raman_active": true, "kinetic_energy": "Ca 50%, O 43%"}, {"frequency_cm-1": 291, "symmetry": "Bg", "relative_intensity": null, "raman_active": true, "kinetic_energy": "Ca 68%, O 29%"}, {"frequency_cm-1": 294, "symmetry": "Bu (⊥ b)", "relative_intensity": 26, "raman_active": false, "kinetic_energy": "O 76%, Ca 19%"}, {"frequency_cm-1": 303, "symmetry": "Au (∥ b)", "relative_intensity": 0, "raman_active": false, "kinetic_energy": "O 89%"}, {"frequency_cm-1": 309, "symmetry": "Au (∥ b)", "relative_intensity": 26, "raman_active": false, "kinetic_energy": "O 88%"}, {"frequency_cm-1": 316, "symmetry": "Au (∥ b)", "relative_intensity": 3, "raman_active": false, "kinetic_energy": "O 86%"}, {"frequency_cm-1": 317, "symmetry": "Bu (⊥ b)", "relative_intensity": 23, "raman_active": false, "kinetic_energy": "O 77%"}, {"frequency_cm-1": 320, "symmetry": "Ag", "relative_intensity": null, "raman_active": true, "kinetic_energy": "O 91%"}, {"frequency_cm-1": 342, "symmetry": "Ag", "relative_intensity": null, "raman_active": true, "kinetic_energy": "O 97%"}, {"frequency_cm-1": 356, "symmetry": "Bg", "relative_intensity": null, "raman_active": true, "kinetic_energy": "O 75%, Co 21%", "motion": "stretches Co–O"}, {"frequency_cm-1": 357, "symmetry": "Bu (⊥ b)", "relative_intensity": 68, "raman_active": false, "kinetic_energy": "O 88%", "motion": "stretches Co–O"}, {"frequency_cm-1": 361, "symmetry": "Au (∥ b)", "relative_intensity": 16, "raman_active": false, "kinetic_energy": "O 92%", "motion": "stretches Co–O"}, {"frequency_cm-1": 368, "symmetry": "Bu (⊥ b)", "relative_intensity": 24, "raman_active": false, "kinetic_energy": "O 89%"}, {"frequency_cm-1": 375, "symmetry": "Bg", "relative_intensity": null, "raman_active": true, "kinetic_energy": "O 92%"}, {"frequency_cm-1": 383, "symmetry": "Au (∥ b)", "relative_intensity": 9, "raman_active": false, "kinetic_energy": "O 91%"}, {"frequency_cm-1": 396, "symmetry": "Bu (⊥ b)", "relative_intensity": 27, "raman_active": false, "kinetic_energy": "O 92%", "motion": "stretches Co–O"}, {"frequency_cm-1": 441, "symmetry": "Ag", "relative_intensity": null, "raman_active": true, "kinetic_energy": "O 100%", "motion": "stretches Co–O"}, {"frequency_cm-1": 489, "symmetry": "Au (∥ b)", "relative_intensity": 0, "raman_active": false, "kinetic_energy": "O 92%", "motion": "stretches Co–O"}, {"frequency_cm-1": 537, "symmetry": "Bu (⊥ b)", "relative_intensity": 51, "raman_active": false, "kinetic_energy": "O 87%", "motion": "stretches Ir–O"}, {"frequency_cm-1": 550, "symmetry": "Au (∥ b)", "relative_intensity": 15, "raman_active": false, "kinetic_energy": "O 89%", "motion": "stretches Ir–O"}, {"frequency_cm-1": 556, "symmetry": "Bu (⊥ b)", "relative_intensity": 100, "raman_active": false, "kinetic_energy": "O 88%", "motion": "stretches Ir–O"}, {"frequency_cm-1": 579, "symmetry": "Au (∥ b)", "relative_intensity": 76, "raman_active": false, "kinetic_energy": "O 90%", "motion": "stretches Ir–O"}, {"frequency_cm-1": 597, "symmetry": "Bg", "relative_intensity": null, "raman_active": true, "kinetic_energy": "O 100%", "motion": "stretches Ir–O"}, {"frequency_cm-1": 604, "symmetry": "Bu (⊥ b)", "relative_intensity": 81, "raman_active": false, "kinetic_energy": "O 89%", "motion": "stretches Ir–O"}, {"frequency_cm-1": 605, "symmetry": "Au (∥ b)", "relative_intensity": 19, "raman_active": false, "kinetic_energy": "O 91%", "motion": "stretches Ir–O"}, {"frequency_cm-1": 612, "symmetry": "Ag", "relative_intensity": null, "raman_active": true, "kinetic_energy": "O 100%", "motion": "stretches Ir–O"}, {"frequency_cm-1": 634, "symmetry": "Bg", "relative_intensity": null, "raman_active": true, "kinetic_energy": "O 100%", "motion": "stretches Ir–O"}, {"frequency_cm-1": 642, "symmetry": "Ag", "relative_intensity": null, "raman_active": true, "kinetic_energy": "O 99%", "motion": "stretches Ir–O"}, {"frequency_cm-1": 660, "symmetry": "Bg", "relative_intensity": null, "raman_active": true, "kinetic_energy": "O 100%", "motion": "stretches Ir–O"}, {"frequency_cm-1": 681, "symmetry": "Ag", "relative_intensity": null, "raman_active": true, "kinetic_energy": "O 100%", "motion": "stretches Ir–O"}]}, "structure": {"cell": {"a": 9.066, "b": 9.193, "c": 6.356, "beta": 91.8}, "sites": [["Ca", "4e", 0, 0.1115, 0.25], ["Ca", "8f", 0.1822, 0.4302, 0.3834], ["Co", "4e", 0, 0.7429, 0.25], ["Ir", "4c", 0.25, 0.25, 0], ["O", "8f", 0.0539, 0.3524, 0.0366], ["O", "8f", 0.1231, 0.0822, 0.91], ["O", "8f", 0.2331, 0.3208, 0.7044]], "relaxed_in": "r²SCAN+U (U = 2.3 eV on Co)", "starting_structure": "a calculated one from the Materials Cloud three-dimensional crystals database, as copied in the data set Massive Atomic Diversity"}, "ground_state": {"method": "r²SCAN+U", "program": "dft", "energy_above_hull_meV_per_atom": 28, "magnetic_order": "antiferromagnetic", "kind_of_order_is_decided_in_this_method": false}, "notes_on_the_results": {"notes": ["The second strongest line, at 604 cm⁻¹, is 81% as strong as the strongest, so a small error could make them change places.", "The Born charges, as means over directions and each element's atoms, are 2.66 for Ca, 1.30 for Co, 3.32 for Ir and −2.10 for O. A line's dipole needn't follow from the mean Born charges, since their principal values run from 2.16 to 3.09 for Ca, from 1.43 to 5.53 for Ir and from −3.08 to −1.32 for O.", "The remaining notes are on the crystal's structure and ground state.", "The crystal's relaxation began in space group R-3c with 22 atoms in the primitive cell, and didn't keep that symmetry.", "The magnetic order is undecided, since the lowest states are too close to rank with confidence.", "The gap depends on the order: in r²SCAN+U and on the same k-points, another state, with a net moment of 4.0 μB per formula unit, has a gap that is 0.07 eV narrower.", "The ground state's band edges weren't searched for again with spin–orbit coupling, so its gap with that may be too wide.", "The crystal has moments on Ir, which has no U, and in our tests on such compounds the gap in r²SCAN+U was typically a third of HSE06's."]}, "run_times": {"this_property": ["r²SCAN+U finite-difference Γ-point phonons with their ground state (44 atoms, 72 k-points, spin-polarised): 1.8 h on 16 vCPUs (AMD EPYC).", "r²SCAN+U single point with Berry-phase polarisation, 67 runs (44 atoms, 120 k-points, spin-polarised): 97 s to 7.8 min each on 16 vCPUs, summing to 5.5 h.", "HSE06 single point (44 atoms, 16 k-points, spin-polarised): 70 min on 16 vCPUs (AMD EPYC).", "HSE06 DFPT permittivity and Born charges with their ground state (44 atoms, 16 k-points, further k-points of its own for the field's response, spin-polarised): 27 min on 32 vCPUs (AMD EPYC).", "Together these used 151 vCPU-hours."]}}